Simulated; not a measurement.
{"reaction": "[Ba(C₂O₄)(H₂O)₈] ⇌ [Ba(C₂O₄)(OH)(H₂O)₆]⁻ + H₂O + H⁺", "what": "Loss of a proton from Ba(II) with 1 × oxalate, at a net charge of 0", "ligand": {"name": "oxalate", "as_a_neutral_molecule": "C₂H₂O₄", "SMILES_without_its_movable_protons,_and_with_its_donors_numbered": "[O-:1]C(=[O:2])C([O-:3])=[O:4]"}, "about": "An equilibrium in water at 25 °C and infinite dilution, of the sort that decides what wet etches, cleans and polishes dissolve and keep in solution. A complex here has one central atom, and is given in its lowest form found, with whatever number of bound waters that has. Ions and ligands are crossed to fill series, so many of these species would really precipitate, polymerise or react further, or form too slowly to be seen, and none of that is considered.", "series": ["Loss of a proton from M(II) with 1 × oxalate, at a net charge of 0", "Loss of a proton from Ba(II) with 1 × L, at a net charge of 0", "Loss of a proton from Ba(II) with n × oxalate, at a net charge of +2 − 2n", "Loss of a proton from Ba(II) with 1 × oxalate, at a net charge of q"], "method": {"solvent": "There are two models of the water, both inside a continuum. The fuller one gives each solute 12 explicit outer waters, beyond any that are bound to its centre. The other has no outer waters. The continuum has no hydrogen bonds, and hydrates small or highly charged ions too weakly, so without outer waters a reaction that neutralises charge is often too favourable by many powers of ten.", "structures": "The learned potential OrbMol-v2, with a cheap continuum and corrections from DFT, searched the number of bound waters, the donors, the protons' places, the shape and the conformation. The lowest forms were then relaxed in B3LYP-D4 by PySCF, in C-PCM water with SMD's radii, with def2-SVP on H to F, def2-TZVP on heavier atoms (less the main groups' f functions), and diffuse functions on N, chalcogens and halogens. They were ranked by their free energy in ωB97M-V, the main method, less 8 kJ/mol for each bound water, which is our estimate of its gain from outer waters. The lowest was given outer waters, as were any close second and any likely form with one or two more bound waters, which may last only among outer ones. The lowest of those was then taken, by that method and the potential's vibrations, or by DFT's own where those were in doubt. It's used in every method. The model with no outer waters uses the form from which that cluster was begun, which needn't be its own lowest. Except under its clusters, a species is described below as it is with no outer waters.", "outer_waters": "The learned potential searched about 250 arrangements of the outer waters on that form, and B3LYP-D4 relaxed the whole of the likeliest cluster in which the solute keeps its protons and ligands. Its vibrations are from one-sided differences of DFT's forces, less the potential's estimate of their anharmonic error. A solute X has the chemical potential of X(H₂O)₁₂, less that of (H₂O)₁₂ at a twelfth of the liquid's concentration. One minimum so stands for the liquid's many arrangements. Bound waters may come off as it relaxes, which leaves more than 12 outer ones, and those further ones are subtracted at water's own chemical potential. The solute's conformation isn't searched again among the waters, so it may keep an inner hydrogen bond that they would really open. A free ligand, or an ion with only water's ligands, usually has the mean of two or three independent searches. Any CCSD(T) value with outer waters is ωB97M-V's, plus what CCSD(T) changes in the reaction without them, in which each proton is for this counted as H₃O⁺ less H₂O. There is none if a species has another form among the waters.", "free_energies": "All methods share the terms for nuclear motion: a rigid rotor with B3LYP-D4's unscaled harmonic vibrations, from differences of its forces, with Grimme's free-rotor entropy for modes under about 100 cm⁻¹. Small imaginary wavenumbers, which waters' nearly free turns often give, count as real. The terms include the spin's multiplicity and the symmetry number, which for a complex and its clusters is that of its donors on the nearest ideal polyhedron, halved if it's chiral and its ligand isn't. A linear complex has the whole molecule's, if that is larger. Other forms, conformers and orbital degeneracy aren't counted. Solutes are at 1 mol/L, and water is the pure liquid.", "energies": "Final energies are single points by PySCF, in the def2-TZVPD basis with density fitting, in SMD's continuum of water at 25 °C, with SMD18's radii for Br and I and at least 2 Å for each metal. Elements past Kr have def2's scalar-relativistic core potentials, and there is no other relativity, no spin–orbit coupling and no counterpoise correction. The second continuum is C-PCM, with 1.2 times the van der Waals radii (1.32 Å for H, and at least 2.4 Å for metals) and no surface tensions. The values in a vacuum are on the same structures. There most ions with two or more negative charges don't bind their last electrons, which only the basis holds in. Ba's radius in SMD is set to 2.68 Å, from Mantina and colleagues (doi:10.1021/jp8111556), in place of PySCF's default of 2.49 Å.", "water": "With outer waters, a water molecule's chemical potential is the step from (H₂O)₁₂ to (H₂O)₁₃, by the means of about 16 searches of each. Without them, it's that of one molecule in the continuum, at 55.34 mol/L.", "protons": "With outer waters, the proton's chemical potential is calculated, as the step from (H₂O)₁₂ to H⁺(H₂O)₁₂. Without them it isn't calculated: its hydration free energy is −1112.5 kJ/mol, which Tissandier and colleagues derived from measurements (as given by Kelly, Cramer and Truhlar, J. Phys. Chem. B 111, 408).", "properties": "Charges, spins and Wiberg's bond orders are of ωB97M-V's orbitals in SMD, in intrinsic atomic orbitals that are built on the free atoms' Hartree–Fock orbitals. The frontier levels are that calculation's too, where the lowest empty one is often a diffuse state, and the dipole is about the centre of mass.", "tests": "Of 464 species that were searched again with twice the starts, 13 came out over 14 kJ/mol lower with outer waters, which is 2.5 powers of ten in a constant, and 13 as much higher. The largest fall was 25 kJ/mol. Of 925 searches of outer waters on ions that had several, 1 ended over 25 kJ/mol above their middle one, or the lower of two. Such a stray is left out, but wouldn't be noticed in a complex with a ligand, which nearly always has only one. In 189 reactions with no outer waters, ωB97M-V/def2-QZVPPD was 2.9 kJ/mol from the main method on average (4.2% of their free energies' mean size). In 189 reactions with no outer waters, ωB97M-V by Psi4 was 0.9 kJ/mol from the main method on average (1.3% of their free energies' mean size).", "runs": "The runs below include those on rival forms, whose warnings needn't apply to the forms that are used."}, "free_energy's_parts_kJ_per_mol": {"ωB97M-V energy in a vacuum": 1327.7, "ωB97M-V SMD solvation": -56.1, "the protons' cited hydration": -1112.5, "B3LYP-D4 nuclear motion, with spin and symmetry": -67.7, "total with no outer waters": 91.5, "ωB97M-V change to the model with outer waters": -1.6, "total with 12 outer waters": 89.9}, "second_search": {"about": "The species were searched again, with twice the starts and other random numbers, and their outer waters once more. The record's other values are the first search's.", "equation": "[Ba(C₂O₄)(H₂O)₇] + H₂O ⇌ [Ba(C₂O₄)(OH)(H₂O)₇]⁻ + H⁺", "ωB97M-V's pKa": {"with 12 outer waters": 10.8, "with no outer waters": 13.6}}, "species": [{"species": "[Ba(C₂O₄)(H₂O)₈]", "spin": "singlet", "coordination_number": 9, "shape": "tricapped trigonal prismatic", "bonds_to_the_centre": [{"donor": "carboxyl O of C₂O₄", "B3LYP-D4_lengths_Å": [2.793], "ωB97M-V_bond_orders": [0.05]}, {"donor": "H₂O", "B3LYP-D4_lengths_Å": [2.809, 2.815, 2.828, 2.867, 2.876, 2.878, 2.881, 3.009], "ωB97M-V_bond_orders": [0.04, 0.04, 0.04, 0.03, 0.04, 0.04, 0.04, "under 0.03"]}], "ωB97M-V_charges_e": {"Ba": 1.82, "C₂O₄": -1.76, "H₂O, on average": -0.01}, "most_positive_proton": {"on": "O", "ωB97M-V_charge_e": 0.423, "B3LYP-D4_bond_length_Å": 0.97}, "ωB97M-V_levels_eV": {"highest filled": -9.235, "lowest empty": 0.31}, "ωB97M-V_dipole_D": 35.82, "ωB97M-V_SMD_solvation_energy_kJ_per_mol": -394.7, "B3LYP-D4_zero_point_energy_kJ_per_mol": 559.5, "symmetry_number": 1, "searched": {"relaxations by the learned potential": 220, "constitutions ranked by DFT": 32, "forms that DFT began to relax": 9}, "other_forms": [{"form": "[Ba(C₂O₄)(H₂O)₇]", "spin": "singlet", "shape": "dodecahedral", "donors": {"carboxyl O of C₂O₄": 1, "H₂O": 7}}, {"form": "[Ba(C₂O₄)(H₂O)₅]", "spin": "singlet", "shape": "pentagonal bipyramidal", "donors": {"carboxyl O of C₂O₄": 2, "H₂O": 5}}], "B3LYP-D4_harmonic_wavenumbers_cm⁻¹": "6i 25 29 39 40 41 46 50 55 60 63 67 71 74 82 85 88 96 102 113 130 132 136 151 160 167 172 184 187 199 204 204 209 218 221 230 233 238 253 294 301 304 320 330 337 353 359 448 457 484 508 514 586 745 746 825 837 877 908 1340 1502 1562 1563 1566 1576 1578 1578 1589 1599 1606 1613 3218 3297 3616 3664 3716 3766 3766 3768 3821 3822 3823 3825 3830 3844 3846 3848", "B3LYP-D4_atoms_Å": "Ba 0.000 0.000 0.000; O 0.874 2.592 -0.564; C 0.558 3.485 0.266; O -0.626 3.801 0.576; C 1.712 4.212 1.007; O 2.563 3.464 1.570; O 1.714 5.464 0.999; O -0.332 -2.660 -1.016; O -2.563 -1.301 0.190; O -0.936 0.415 -2.690; O 0.146 -1.832 2.125; O 2.319 -0.678 -1.445; O -2.163 1.956 -0.741; O 2.249 0.780 1.526; O -1.013 1.431 2.280; H -1.298 -2.693 -0.896; H -0.182 -2.903 -1.942; H -3.338 -0.903 -0.237; H -2.891 -1.623 1.044; H -1.432 -0.238 -3.204; H -1.605 1.042 -2.348; H 0.561 -1.652 2.982; H 0.246 -2.787 1.994; H 3.117 -0.135 -1.350; H 2.301 -0.932 -2.381; H -1.719 2.726 -0.299; H -3.036 1.879 -0.327; H 2.366 0.482 2.440; H 2.376 1.768 1.554; H -1.100 2.359 1.991; H -1.890 1.194 2.619", "forms_compared_with_outer_waters": {"about": "Each is from its own search, and as DFT left it. Their free energies are by ωB97M-V and the learned potential's vibrations, and are unsure by about 10 kJ/mol. ", "forms": [{"form": "[Ba(C₂O₄)(H₂O)₈]", "spin": "singlet", "shape": "capped square antiprismatic", "donors": {"carboxyl O of C₂O₄": 1, "H₂O": 8}, "free_energy_kJ_per_mol": 0}, {"form": "[Ba(C₂O₄)(H₂O)₇]", "spin": "singlet", "shape": "dodecahedral", "donors": {"carboxyl O of C₂O₄": 1, "H₂O": 7}, "free_energy_kJ_per_mol": 12}]}, "its_clusters_with_outer_waters": [{"hydrogen_bonds_given_to_the_outer_waters": 12, "hydrogen_bonds_taken_from_them": 9, "ωB97M-V_charge_on_them_e": 0.05, "B3LYP-D4_bonds_to_the_centre_Å": {"carboxyl O of C₂O₄": [2.846], "H₂O": [2.852, 2.879, 2.88, 2.886, 2.886, 2.9, 2.937, 2.941]}, "ωB97M-V_chemical_potential_less_that_with_no_outer_waters_kJ_per_mol": -1.2}], "the_first_cluster's_B3LYP-D4_atoms_Å": "Ba 0.000 0.000 0.000; O 0.947 2.677 -0.192; C 0.855 3.393 0.836; O -0.215 3.654 1.459; C 2.170 3.957 1.427; O 3.065 3.102 1.692; O 2.263 5.193 1.611; O 0.126 -2.581 -1.395; O -2.196 -1.549 1.053; O -1.804 -0.142 -2.240; O 1.128 -2.196 1.484; O 1.629 0.234 -2.329; O -2.006 2.095 0.019; O 2.613 0.474 1.130; O -0.438 1.084 2.699; H -0.119 -2.502 -2.341; H 1.059 -2.879 -1.370; H -2.941 -1.454 0.417; H -1.911 -2.492 1.007; H -1.492 -0.716 -2.972; H -1.941 0.762 -2.607; H 1.614 -1.963 2.308; H 0.512 -2.920 1.690; H 2.522 -0.063 -2.021; H 1.393 -0.374 -3.046; H -1.536 2.762 0.573; H -2.872 1.899 0.449; H 2.778 -0.028 1.957; H 2.785 1.427 1.344; H -0.504 2.043 2.519; H -1.344 0.796 2.962; O 0.343 6.948 0.751; H 0.841 7.753 0.549; H 1.026 6.302 1.061; O 2.738 -3.088 -0.549; H 2.266 -2.856 0.289; H 3.160 -3.945 -0.391; O 1.215 0.683 4.831; H 0.676 0.341 5.560; H 0.574 0.858 4.094; O -2.140 2.550 -2.650; H -3.024 2.848 -2.908; H -2.151 2.525 -1.659; O 2.665 -1.107 3.441; H 3.413 -1.484 3.927; H 2.186 -0.507 4.071; O -0.719 -2.010 -3.996; H -1.301 -2.612 -4.487; H -0.054 -1.718 -4.640; O 5.409 3.944 2.817; H 5.891 3.125 3.005; H 4.556 3.646 2.412; O -4.406 1.219 1.058; H -4.038 0.812 1.872; H -4.413 0.489 0.401; O -4.038 -0.815 -0.848; H -4.660 -1.380 -1.330; H -3.304 -0.599 -1.479; O 3.909 -0.602 -1.050; H 3.646 -1.540 -0.925; H 3.578 -0.165 -0.229; O -1.003 -3.983 0.669; H -1.474 -4.805 0.471; H -0.656 -3.648 -0.193; O -2.919 -0.004 3.117; H -2.684 -0.732 2.484; H -3.201 -0.434 3.938"}, {"species": "[Ba(C₂O₄)(OH)(H₂O)₆]⁻", "spin": "singlet", "coordination_number": 8, "shape": "distorted dodecahedral", "bonds_to_the_centre": [{"donor": "carboxyl O of C₂O₄", "B3LYP-D4_lengths_Å": [2.761], "ωB97M-V_bond_orders": [0.05]}, {"donor": "OH", "B3LYP-D4_lengths_Å": [2.647], "ωB97M-V_bond_orders": [0.06]}, {"donor": "H₂O", "B3LYP-D4_lengths_Å": [2.786, 2.849, 2.859, 2.859, 2.976, 2.986], "ωB97M-V_bond_orders": [0.04, 0.04, 0.04, 0.04, "under 0.03", "under 0.03"]}], "ωB97M-V_charges_e": {"Ba": 1.83, "C₂O₄": -1.76, "H₂O, on average": -0.04, "OH": -0.82}, "most_positive_proton": {"on": "O", "ωB97M-V_charge_e": 0.423, "B3LYP-D4_bond_length_Å": 0.97}, "ωB97M-V_levels_eV": {"highest filled": -9.181, "lowest empty": 0.411}, "ωB97M-V_dipole_D": 24.23, "ωB97M-V_SMD_solvation_energy_kJ_per_mol": -419.9, "B3LYP-D4_zero_point_energy_kJ_per_mol": 468.3, "symmetry_number": 0.5, "searched": {"relaxations by the learned potential": 220, "constitutions ranked by DFT": 32, "forms that DFT began to relax": 9}, "other_forms": [{"form": "[Ba(C₂O₄)(OH)(H₂O)₅]⁻", "spin": "singlet", "shape": "capped trigonal prismatic", "donors": {"carboxyl O of C₂O₄": 1, "H₂O": 5, "OH": 1}}, {"form": "[Ba(C₂O₄)(OH)(H₂O)₄]⁻", "spin": "singlet", "shape": "capped trigonal prismatic", "donors": {"carboxyl O of C₂O₄": 2, "H₂O": 4, "OH": 1}}], "B3LYP-D4_harmonic_wavenumbers_cm⁻¹": "25 25 34 38 39 44 54 56 69 82 86 91 102 104 109 121 136 141 155 166 176 179 184 190 196 199 211 226 237 247 263 264 285 303 307 308 322 354 428 445 477 479 545 573 700 718 760 795 838 868 907 1092 1330 1500 1565 1571 1575 1580 1584 1594 1603 1618 2662 3343 3370 3492 3614 3768 3819 3820 3821 3822 3824 3825 3848", "B3LYP-D4_atoms_Å": "Ba 0.000 0.000 0.000; O 0.934 2.583 0.279; C 0.314 3.534 -0.276; O 0.394 3.844 -1.494; C -0.663 4.339 0.611; O -1.686 3.701 1.021; O -0.390 5.531 0.862; O -2.318 1.550 -0.584; O 0.712 1.333 -2.565; O 2.572 -0.224 -1.228; O 0.637 -2.014 1.595; O -1.895 -1.953 1.231; O -1.057 1.285 2.325; O -0.968 -1.577 -2.083; H -2.486 1.842 -1.493; H -2.210 2.382 -0.059; H 0.662 2.292 -2.323; H 0.236 1.245 -3.404; H 2.256 0.284 -2.002; H 2.966 -1.033 -1.588; H 0.983 -2.122 2.491; H -2.193 -2.728 0.734; H -0.924 -2.147 1.496; H -1.318 2.176 1.998; H -1.851 0.929 2.752; H -0.915 -1.368 -3.028; H -1.684 -2.226 -2.007", "forms_compared_with_outer_waters": {"about": "Each is from its own search, and as DFT left it. Their free energies are by ωB97M-V and the learned potential's vibrations, and are unsure by about 10 kJ/mol. ", "forms": [{"form": "[Ba(C₂O₄)(OH)(H₂O)₆]⁻", "spin": "singlet", "shape": "dodecahedral", "donors": {"carboxyl O of C₂O₄": 1, "H₂O": 6, "OH": 1}, "free_energy_kJ_per_mol": 0}, {"form": "[Ba(C₂O₄)(OH)(H₂O)₇]⁻", "spin": "singlet", "shape": "capped square antiprismatic", "donors": {"carboxyl O of C₂O₄": 1, "H₂O": 7, "OH": 1}, "free_energy_kJ_per_mol": 4}, {"form": "[Ba(C₂O₄)(OH)(H₂O)₄]⁻", "spin": "singlet", "shape": "pentagonal bipyramidal", "donors": {"carboxyl O of C₂O₄": 2, "H₂O": 4, "OH": 1}, "free_energy_kJ_per_mol": 8}]}, "its_clusters_with_outer_waters": [{"hydrogen_bonds_given_to_the_outer_waters": 8, "hydrogen_bonds_taken_from_them": 9, "ωB97M-V_charge_on_them_e": -0.26, "B3LYP-D4_bonds_to_the_centre_Å": {"carboxyl O of C₂O₄": [2.765], "OH": [2.795], "H₂O": [2.832, 2.838, 2.846, 2.875, 2.917, 2.953]}, "ωB97M-V_chemical_potential_less_that_with_no_outer_waters_kJ_per_mol": -18.9}], "the_first_cluster's_B3LYP-D4_atoms_Å": "Ba 0.000 0.000 0.000; O 1.198 2.450 0.453; C 0.584 3.507 0.151; O 0.487 3.987 -1.012; C -0.172 4.210 1.296; O -1.234 3.620 1.671; O 0.289 5.264 1.782; O -2.225 1.764 -0.194; O 0.199 1.603 -2.429; O 2.419 -1.006 -1.090; O 0.452 -2.324 1.486; O -2.074 -1.891 0.916; O -0.802 0.940 2.596; O -0.908 -1.451 -2.256; H -3.116 1.455 0.090; H -2.000 2.479 0.443; H 0.269 2.530 -2.106; H -0.671 1.506 -2.876; H 2.192 -1.465 -1.930; H 2.748 -1.701 -0.464; H 0.454 -2.391 2.452; H -2.358 -2.519 0.222; H -1.178 -2.226 1.226; H -0.973 1.888 2.417; H -1.681 0.556 2.800; H -0.128 -1.681 -2.813; H -1.348 -2.301 -2.021; O -3.282 -0.382 2.748; H -3.658 -0.856 3.504; H -2.923 -1.074 2.132; O 0.080 -4.584 0.158; H 0.250 -3.752 0.704; H 0.871 -4.691 -0.390; O 2.185 0.794 -4.134; H 1.454 1.158 -3.576; H 2.971 0.869 -3.546; O 4.124 0.883 -2.102; H 3.601 0.176 -1.648; H 4.986 0.481 -2.284; O 2.987 -2.727 0.915; H 3.089 -3.664 0.691; H 2.015 -2.617 1.178; O 1.767 7.088 0.293; H 1.341 6.412 0.868; H 1.196 7.070 -0.503; O -2.063 -3.712 -1.229; H -1.289 -4.154 -0.785; H -2.575 -4.412 -1.659; O -2.711 4.514 3.786; H -2.167 4.218 3.013; H -3.490 3.940 3.770; O 1.483 -1.760 -3.588; H 1.787 -2.416 -4.233; H 1.764 -0.868 -3.932; O -0.169 6.524 -1.724; H 0.069 6.580 -2.661; H 0.005 5.582 -1.472; O -2.180 0.648 -3.496; H -2.200 0.521 -4.456; H -1.830 -0.200 -3.130; O -4.688 0.955 0.806; H -5.149 0.293 0.270; H -4.310 0.450 1.566"}], "run_times": ["a search by a learned potential (OrbMol-v2, with a cheap continuum), with single points and forces by B3LYP-D4 in C-PCM water in PySCF, 4 runs (31 to 33 atoms): 1,013 to 1,437 s each on 16 vCPUs (AMD EPYC, Intel Xeon).", "relaxation of the likeliest forms by B3LYP-D4 in C-PCM water, in PySCF, 5 runs (30 to 31 atoms): 335 to 4,626 s each on 16 vCPUs (AMD EPYC, Intel Xeon).", "a search by a learned potential (OrbMol-v2, with a cheap continuum), with single points by B3LYP-D4 in C-PCM water in PySCF (3 atoms): 18 s on 8 vCPUs (AMD EPYC).", "relaxation of the likeliest forms by B3LYP-D4 in C-PCM water, in PySCF (3 atoms): 17 s on 4 vCPUs (AMD EPYC).", "vibrations by B3LYP-D4 in C-PCM water, in PySCF (3 atoms): 5 s on 4 vCPUs (AMD EPYC).", "def2-TZVPD single points in PySCF, in four functionals in SMD water, and in ωB97M-V also in C-PCM and a vacuum, 7 runs (3 to 25 atoms): 11 to 1,624 s each on 4 vCPUs (AMD EPYC, Intel Xeon).", "def2-TZVPD single points in PySCF, in four functionals in SMD water, and in ωB97M-V also in C-PCM and a vacuum, 9 runs (27 to 31 atoms): 533 to 2,055 s each on 8 vCPUs (AMD EPYC, Intel Xeon).", "vibrations by B3LYP-D4 in C-PCM water, in PySCF, 12 runs (21 to 31 atoms): 410 to 2,336 s each on 16 vCPUs (AMD EPYC, Intel Xeon).", "a search of outer waters by a learned potential (OrbMol-v2, with a cheap continuum), 9 runs (57 to 67 atoms): 760 to 1,838 s each on 32 vCPUs (AMD EPYC, Intel Xeon).", "relaxation with outer waters by B3LYP-D4 in C-PCM water, in PySCF, 8 runs (61 to 67 atoms): 866 to 3,252 s each on 32 vCPUs (AMD EPYC, Intel Xeon).", "def2-TZVPD single points in PySCF, in three functionals in SMD water, 9 runs (57 to 67 atoms): 1,077 to 2,074 s each on 32 vCPUs (AMD EPYC, Intel Xeon).", "vibrations with outer waters by B3LYP-D4 in C-PCM water, in PySCF, 16 runs (63 to 67 atoms): 2,530 to 5,407 s each on 32 vCPUs (AMD EPYC, Intel Xeon).", "a search for forms with more bound waters by a learned potential (OrbMol-v2, with a cheap continuum), with single points by B3LYP-D4 in C-PCM water in PySCF, 2 runs (30 to 31 atoms): 138 to 143 s each on 8 vCPUs (AMD EPYC).", "relaxation with outer waters by B3LYP-D4 in C-PCM water, in PySCF (57 atoms): 1,751 s on 16 vCPUs (Intel Xeon)."]}